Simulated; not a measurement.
{"formula": "La4Rh3Ga", "space_group": "Pmm2", "property": "relaxed structure and formation energy", "method": {"name": "r²SCAN", "program": "dft", "known_error": "On alloys and other crystals with few anions or none in our tests, it missed measured formation enthalpies by 0.05 eV per atom and volumes by 1.5% on average. Its competing phases and elements may have used any of our builds. Put on one zero, their energies agreed within 0.13 meV per atom in nine of ten, but about one magnetic run in fifty ended in another state."}, "notes": ["A learned potential took the relaxation's first steps, and DFT finished it. No distortion of lower symmetry was looked for, except any that an order of spins or orbitals brings, so the crystal may be unstable against one.", "The hull is built from a list of measured and predicted phases of these elements, in the same method. Most of those were relaxed by a learned potential and then loosely by DFT, which in a few left the potential's cell as it was.", "In our tests the cohesive energies of 22 transition metals missed by 0.4 eV per atom on average, and a compound carries its elements' errors in proportion.", "The states at the Fermi level are averaged over about 0.1 eV.", "A label such as La1 counts that element's sites, in the structure's order.", "The formation energy is relative to double hcp La, fcc Rh and α-Ga.", "Our list of phases has no other structure of this formula, so none was compared."], "structure": {"cell": {"a": 4.035, "b": 4.487, "c": 10.932}, "sites": [["La", "1a", 0, 0, 0], ["La", "1b", 0, 0.5, 0.2962], ["La", "1c", 0.5, 0, 0.509], ["La", "1d", 0.5, 0.5, 0.7717], ["Rh", "1a", 0, 0, 0.7387], ["Rh", "1b", 0, 0.5, 0.5486], ["Rh", "1c", 0.5, 0, 0.2063], ["Ga", "1d", 0.5, 0.5, 0.0813]], "relaxed_in": "r²SCAN", "before_relaxation": {"source": "a calculated one from the Alexandria database", "space_group": "Pmm2", "cell": {"a": 4.034, "b": 4.474, "c": 11.039}, "sites": [["La", "1a", 0, 0, 0], ["La", "1b", 0, 0.5, 0.2958], ["La", "1c", 0.5, 0, 0.5103], ["La", "1d", 0.5, 0.5, 0.7729], ["Rh", "1a", 0, 0, 0.7399], ["Rh", "1b", 0, 0.5, 0.5512], ["Rh", "1c", 0.5, 0, 0.21], ["Ga", "1d", 0.5, 0.5, 0.0806]]}}, "values": {"formation_energy_eV_per_atom": -0.737, "energy_above_hull_meV_per_atom": 47, "cohesive_energy_eV_per_atom": 5.1, "band_gap_eV": 0.0, "states_at_fermi_level_per_eV_per_atom": 0.58, "unenhanced_sommerfeld_coefficient_mJ_per_K2_per_mol_of_atoms": 1.37, "density_g_per_cm3": 7.84, "volume_Å3_per_atom": 24.74, "magnetic_order": "none", "dimensions_of_bonding": 3, "is_polar": true, "nearest_neighbours_Å": {"Rh–Ga": 2.63, "La–Rh": 2.76}, "neighbours": {"La1": "3 Rh (1 at 2.86 and 2 at 3.03 Å), 4 Ga at 3.15 Å and 8 La (4 at 3.92, 2 at 3.94 and 2 at 4.03 Å)", "La2": "5 Rh (1 at 2.76 and 4 at 3.17 Å), 2 Ga at 3.10 Å and 8 La (4 at 3.81, 2 at 3.94 and 2 at 4.03 Å)", "La3": "7 Rh (4 at 3.05, 2 at 3.22 and 1 at 3.31 Å) and 8 La (2 at 3.64, 4 at 3.81 and 2 at 4.03 Å)", "La4": "6 Rh (4 at 3.04 and 2 at 3.16 Å), 1 Ga at 3.38 Å and 8 La (2 at 3.64, 4 at 3.92 and 2 at 4.03 Å)", "Rh1 and Rh2": "7 La at 2.76 to 3.22 Å and 2 Rh at 3.06 Å", "Rh3": "2 Ga at 2.63 Å (117° apart) and 7 La (2 at 3.03, 4 at 3.17 and 1 at 3.31 Å)", "Ga": "2 Rh at 2.63 Å (117° apart) and 7 La (2 at 3.10, 4 at 3.15 and 1 at 3.38 Å)"}, "lowest_mixture_of_other_formulas": [{"formula": "La5Rh3Ga2", "space_group": "I2_13", "share_of_atoms": 0.625, "formation_energy_eV_per_atom": -0.767, "structure_is_by_analogy": true}, {"formula": "LaRh", "space_group": "P6_3/mmc", "share_of_atoms": 0.375, "formation_energy_eV_per_atom": -0.812, "structure_is_from": "Alexandria"}], "energy_above_that_mixture_meV_per_atom": 47}, "notes_on_the_results": {"notes": ["No lower state came from starting with parallel or opposed spins."]}, "run_times": {"relaxation_and_ground_state": ["The learned potential PET-MAD, first guess at the structure, which DFT may not use (8 atoms): 16 s on 4 vCPUs (AMD EPYC).", "r²SCAN single point, 13 runs (8 atoms): from 17 s (168 k-points, light settings) to 39 s (432 k-points) on 4 vCPUs (AMD EPYC), summing to 6.5 min.", "r²SCAN relaxation, 2 runs (8 atoms): 20 s (192 k-points, 7 steps) and 27 s (432 k-points, 5 steps) on 16 vCPUs (AMD EPYC).", "r²SCAN single point with band energies (8 atoms, 240 k-points, bands at 225 k-points): 20 s on 16 vCPUs (AMD EPYC).", "Together these used 45 vCPU-minutes."]}}